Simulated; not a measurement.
{"formula": "Na2Mn2PdO6", "space_group": "C2/m", "property": "band gap", "method": {"name": "HSE06, without phonons or spin–orbit coupling", "program": "dft", "known_error": "In our tests on 44 magnetic insulators of 3d metals, HSE06 missed the measured gap, mostly an edge of absorption, by 0.7 eV on average, and was usually too wide."}, "notes": ["HSE06's band edges were sought on its k-mesh, at points where the ground state's bands lie at or near their edges, and where its own levels pointed to a narrower gap. So a place that symmetry doesn't fix is usually taken from those bands, and is only rough.", "Excitations within a partly filled d shell can absorb light far below this gap.", "Coordinates of k are in the reciprocal axes of the conventional cell.", "The remaining notes are on the crystal's structure and ground state.", "r²SCAN+U can choose the wrong magnetic order, or give one to a crystal that really has none."], "structure": {"cell": {"a": 5.468, "b": 8.744, "c": 5.778, "beta": 110.06}, "sites": [["Na", "4g", 0, 0.1718, 0], ["Mn", "4h", 0, 0.334, 0.5], ["Pd", "2c", 0, 0, 0.5], ["O", "4i", 0.2644, 0, 0.3243], ["O", "8j", 0.2057, 0.1752, 0.7006]], "relaxed_in": "r²SCAN+U (U = 1.7 eV on Mn)", "starting_structure": "a calculated one from the Alexandria database"}, "values": {"band_gap_eV": 2.56, "gap_type": "indirect", "valence_top_at": "zone-boundary point k = (0, 0, 0.5)", "conduction_bottom_at": "near k = (0.65, 0, −0.24)", "least_direct_gap_eV": 2.66, "least_direct_gap_at": "near k = (0.67, 0.01, −0.14)", "sizes_of_the_largest_moments_within_atomic_spheres_μB": {"Mn": 3.31}}, "ground_state": {"method": "r²SCAN+U", "program": "dft", "energy_above_hull_meV_per_atom": 64, "band_gap_eV": 1.25, "magnetic_order": "antiferromagnetic"}, "run_times": {"this_property": ["HSE06 single point with band energies (11 atoms, 63 k-points, bands at 8 k-points, spin-polarised): 53 s on 16 vCPUs (Intel Xeon)."]}}